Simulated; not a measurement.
{"formula": "TlCu2S2", "space_group": "I4/mmm", "property": "relaxed structure and formation energy", "method": {"name": "r²SCAN", "program": "our DFT code", "known_error": "On compounds other than oxides and halides in our tests, it missed measured formation enthalpies by 0.06 eV per atom and volumes by 1.6% on average. Its competing phases and elements may have used any of our builds. Put on one zero, their energies agreed within 0.13 meV per atom in nine of ten, but about one magnetic run in fifty ended in another state."}, "notes": ["A learned potential took the relaxation's first steps, and DFT finished it. No distortion of lower symmetry was looked for, except any that an order of spins or orbitals brings, so the crystal may be unstable against one.", "The values with spin–orbit coupling rest on a further run, with no atom moved. All the others leave it out. In our tests on six compounds, our DFT code and VASP differed by 0.01 eV per atom on average in the coupling's effect on the formation energy.", "The hull is built from a list of measured and predicted phases of these elements, in the same method. Most of those were relaxed by a learned potential and then loosely by DFT, which in a few left the potential's cell as it was.", "In our tests the cohesive energies of 22 transition metals missed by 0.4 eV per atom on average, and a compound carries its elements' errors in proportion.", "Without spin–orbit coupling, which lowers free atoms of Tl, Pb, Bi and Po, the cohesive energy is too high.", "The states at the Fermi level are averaged over about 0.1 eV.", "The formation energy is relative to hcp Tl, fcc Cu and orthorhombic S₈.", "Our list of phases has no other structure of this formula, so none was compared."], "structure": {"cell": {"a": 3.759, "c": 13.615}, "sites": [["Tl", "2a", 0, 0, 0], ["Cu", "4d", 0, 0.5, 0.25], ["S", "4e", 0, 0, 0.3517]], "relaxed_in": "r²SCAN", "before_relaxation": {"source": "a measured one from the Crystallography Open Database", "space_group": "I4/mmm", "cell": {"a": 3.777, "c": 13.379}, "sites": [["Tl", "2a", 0, 0, 0], ["Cu", "4d", 0, 0.5, 0.25], ["S", "4e", 0, 0, 0.36]]}}, "values": {"formation_energy_eV_per_atom": -0.351, "energy_above_hull_meV_per_atom": 0, "cohesive_energy_eV_per_atom": 3.51, "band_gap_eV": 0.0, "states_at_fermi_level_per_eV_per_atom": 0.51, "unenhanced_sommerfeld_coefficient_mJ_per_K2_per_mol_of_atoms": 1.2, "density_g_per_cm3": 6.83, "volume_Å3_per_atom": 19.24, "magnetic_order": "none", "formation_energy_with_spin_orbit_eV_per_atom": -0.32, "band_gap_with_spin_orbit_eV": 0.0, "states_at_fermi_level_with_spin_orbit_per_eV_per_atom": 0.52, "dimensions_of_bonding": 3, "is_polar": false, "nearest_neighbours_Å": {"Cu–S": 2.33, "Tl–S": 3.34}, "neighbours": {"Tl": "8 S at 3.34 Å and 4 Tl at 3.76 Å [TlS₈ cube]", "Cu": "4 S at 2.33 Å and 4 Cu at 2.66 Å [CuS₄ tetrahedron]", "S": "4 Cu at 2.33 Å and 4 Tl at 3.34 Å"}, "shortest_distances_of_other_pairs_Å": {"Tl–Cu": 3.89}, "lowest_mixture_of_other_formulas": [{"formula": "TlCu3S3", "space_group": "Pm-3n", "share_of_atoms": 0.7, "formation_energy_eV_per_atom": -0.33, "structure_is_from": "Alexandria"}, {"formula": "TlCuS", "space_group": "Pnma", "share_of_atoms": 0.3, "formation_energy_eV_per_atom": -0.359, "structure_is_by_analogy": true}], "energy_above_that_mixture_meV_per_atom": -12}, "measured": ["Measured at an unlisted temperature: a = 3.777 Å and c = 13.379 Å (Berger, Journal of the Less Common Metals, 1989; COD 9012392). The relaxed volume is 0.8% larger. In the measured cell, the relaxed fractional coordinates put every atom within 0.12 Å of its measured place.", "Measured: volume 19.09 Å³/atom (diffraction)."], "notes_on_the_results": {"notes": ["Through its 8 S, Tl shares faces with 4 Tl, edges with 4 Tl and 8 Cu, and corners with 16 Cu. Through its 4 S, Cu shares edges with 4 Tl and 4 Cu, and corners with 8 Tl and 4 Cu (Cu–S–Cu 107°).", "The relaxed crystal is itself among the listed phases, one from the Materials Project, and the Materials Project or the COD lists a sample in its space group.", "No lower state came from starting with parallel or opposed spins. The first, coarse run had moments, which died in the relaxation."]}, "run_times": {"relaxation_and_ground_state": ["Our DFT code, r²SCAN single point, 11 runs: from 6 s (5 atoms, 400 k-points, light settings) to 11 s (5 atoms, 400 k-points, spin-polarised, light settings) on 4 vCPUs (AMD EPYC), summing to 86 s.", "Our DFT code, r²SCAN single point (10 atoms, 288 k-points, spin-polarised, light settings): 8 s on 16 vCPUs (AMD EPYC).", "Our DFT code, r²SCAN relaxation, 2 runs (5 atoms, 400 k-points, spin-polarised, 5 steps): 13 to 14 s each on 4 vCPUs (AMD EPYC).", "Our DFT code, r²SCAN relaxation (5 atoms, 1,125 k-points, 4 steps): 5 s on 16 vCPUs (AMD EPYC).", "Our DFT code, r²SCAN single point with band energies (5 atoms, 512 k-points, bands at 223 k-points): 15 s on 4 vCPUs (AMD EPYC).", "Our DFT code, r²SCAN single point with density of states (5 atoms, 243 k-points, 1,944-point k-mesh for the density of states): 10 s on 4 vCPUs (AMD EPYC).", "Our DFT code, r²SCAN+SOC single point with density of states (5 atoms, 243 k-points, 1,944-point k-mesh for the density of states): 8 s on 16 vCPUs (AMD EPYC).", "Together these used 15 vCPU-minutes."]}}